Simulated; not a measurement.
{"formula": "RuPt2", "space_group": "Cmcm", "property": "magnetic ground state among collinear orders", "method": {"name": "r²SCAN", "program": "dft", "known_error": "On metals with no moment on V to Ni or in an f shell in our tests, it told rightly whether a magnet has a net moment or is an antiferromagnet in 4 of 7, gave moments to 7 of 18 that have no magnetic order, and made weak magnets' moments several times too large. Its competing phases and elements may have used any of our builds. Put on one zero, their energies agreed within 0.13 meV per atom in nine of ten, but about one magnetic run in fifty ended in another state."}, "notes": ["The moments are spins alone, and a site's is that within a sphere whose radius is about 0.4 of its atom's shortest bond.", "The values with spin–orbit coupling rest on a further run, with no atom moved and the spins started along c. All the others leave it out.", "The magnetic orders were compared without spin–orbit coupling, which is strong on Ru, and can change which is lowest."], "caution": "Some of these results are doubtful; see the notes after them.", "values": {"magnetic_order": "antiferromagnetic", "kind_of_order_is_decided_in_this_method": true, "net_moment_μB_per_formula_unit": 0.0, "site_moments_μB": {"Ru": [0.81, -0.81]}, "with_spin_orbit": {"sizes_of_spin_moments_μB": {"Ru": 0.74}}, "without_it_on_the_same_k_points": {"sizes_of_spin_moments_μB": {"Ru": 0.85}}, "list_of_orders": [{"order": "the ground state's order (spins opposed in half of the Ru–Ru pairs at 3.87 Å)", "energy_meV_per_magnetic_atom": -7.2}, {"order": "no moments", "energy_meV_per_magnetic_atom": 0}]}, "structure": {"cell": {"a": 3.885, "b": 11.714, "c": 3.886}, "sites": [["Ru", "4c", 0, 0.078, 0.25], ["Pt", "4c", 0, 0.4197, 0.25], ["Pt", "4c", 0, 0.7484, 0.25]], "relaxed_in": "r²SCAN", "starting_structure": "a calculated one from the Alexandria database"}, "ground_state": {"method": "r²SCAN", "program": "dft", "energy_above_hull_meV_per_atom": 43}, "notes_on_the_results": {"notes": ["By their coarse meshes of k-points, the list's energies can be several meV off.", "Another structure of this formula, one from Alexandria in space group I4/mmm, lies 15 meV per atom below the crystal.", "Spins are parallel out to 2.67 Å, and opposed in half of the Ru–Ru pairs at 3.89 Å and in all at 4.71 Å. The spins form alternating (110) layers, 3.7 Å apart. Only some starts reach its moments, and DFT often gives such a metal moments that the real one lacks, so this one's may not be real.", "This is the lowest state found from 12 collinear starts. The list's distances and energies, per Ru, are from rougher runs with fewer k-points, on the structure relaxed from parallel spins. With the two compared states relaxed and with the full k-points, this state lies 11.6 meV per Ru below the state without moments."]}}